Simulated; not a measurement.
{"formula": "TeI4", "space_group": "I4_1/amd", "property": "the gap and the moments in HISS, a hybrid with two range separations", "method": {"name": "a middle-range hybrid, starting from the crystal as relaxed in r²SCAN+rVV10", "program": "dft", "run_in": "HISS", "in_general": "HISS has exact exchange only at middle range (Lucero et al., 2012). Spin–orbit coupling and zero-point motion are left out. Allowing for those, in our tests it usually beat HSE06 in main-group semiconductors above 1.5 eV (tetrahedral ones mostly within 0.3), copper and silver halides, and wide-gap ionic crystals, though there it stays too narrow. Narrower gaps were too wide, and transition-metal oxides' by up to 3 eV. The DFT code gives the levels and the moments, and our own scripts find the band edges among them.", "caveats": ["Spin–orbit coupling, which is left out, may narrow this gap. In our tests on 207 iodides, pooled over methods from PBE and r²SCAN to hybrids and G₀W₀, it took 0.2 eV off the gap in the median, and up to 0.5.", "The authors of HISS fitted its three parameters partly to the band gaps of a small set of solids, and this crystal may have been among them."]}, "notes": ["The DFT code calculated the crystal as relaxed in r²SCAN+rVV10, with no atom moved, in HISS, which has exact exchange only at middle range, on PBE: at most 36%, where two electrons are 0.8 Å apart, and none where they meet or are far apart."], "values": {"band_gap_by_HISS_in_eV": 2.46, "excess_of_the_least_direct_gap_over_the_band_gap_by_HISS_in_eV": 0}, "structure": {"origin_choice": 2, "cell": {"a": 16.895, "c": 11.79}, "sites": [["Te", "16h", 0, 0.1106, 0.229], ["I", "16h", 0, 0.12, 0.5051], ["I", "16h", 0, 0.1261, -0.005], ["I", "32i", 0.1237, 0.0015, 0.2399]], "relaxed_in": "r²SCAN+rVV10", "starting_structure": "a calculated one from the Materials Project"}, "notes_on_the_results": {"notes": ["Band gap (HISS): 2.46 eV, direct, at a point near k = (0, 0, 0.53). Spin–orbit coupling, which is left out, may narrow this gap. In our tests on 207 iodides, pooled over methods from PBE and r²SCAN to hybrids and G₀W₀, it took 0.2 eV off the gap in the median, and up to 0.5. r²SCAN+rVV10's own gap is 1.75 eV, from the zone-boundary point k = (0.5, 0, 0.5) to a point near k = (0, 0, 0.53), and its least direct gap is 1.79 eV. Here k is in the reciprocal axes of the conventional cell."]}, "run_times": {"this_calculation": ["HISS single point with band energies (40 atoms, 3 k-points, bands at 3 k-points): 11 min on 32 vCPUs (AMD EPYC)."]}}